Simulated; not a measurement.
{"material": "amorphous SiO₂/largely crystalline HfO₂ with an oxide layer of 75% Ba and 25% Ga", "family": "dipole layers between amorphous silica and largely crystalline hafnia", "design": {"dopant": "Ba", "codopant": "Ga", "share": 25}, "added_cations_1e14_per_cm2": {"Ba": 5.44, "Ga": 1.81}, "method": "Learned potentials made this structure. NEP89 quenched the two films, and PET-MAD relaxed them, and then, with every mass set to 25 u, melted the middle of the stack at 5000 K, held it at 3200 K for 4.5 ps, cooled it to 1400 K in 9 ps and then to 100 K, and relaxed it. r²SCAN at 500 eV (PAW, Γ point, dipole correction) then relaxed it for up to 12 steps, towards 0.12 eV/Å. Atoms tagged 0 stayed where the potentials put them, and those tagged 2 moved as one body. The undoped stacks' and crystalline oxides' values were calculated beforehand in the DFT code, with the same PAW files. A threshold shift is the vacuum step of a blank, which is the same stack with a layer of HfO₂, less this stack's.", "check_against_measurements": "This method missed its check: for six elements, differences between mean shifts were 0.32 V off, where 0.25 was allowed and predicting no change gives 0.44. That supports a large change's direction, and not its size. The other quantities are unchecked. No measured shift was compared for Ba. No measured shift was compared for Ga.", "limits": "There is no silicon channel, gate metal or fixed charge, and the layer was put at the interface by hand. The potentials have no explicit long-range electrostatics. PET-MAD's energies favour large dipoles more than r²SCAN's do, so it probably exaggerates differences between layers. The slab's free faces can set its gap. The melt's height is fixed by an assumed volume for each oxide, which the added thickness mostly repeats.", "note": "This is one small glass. Its step scatters from glass to glass by 0.6 to 1.2 V, depending on the layer, so only the mean of many is a prediction. A state's shares are as the DFT code divides it among the atoms, and another division would give other shares.", "zero_of_the_shifts": "The blank only adds HfO₂ to HfO₂, which should shift nothing, yet its vacuum step lies 0.26 ± 0.05 V from that of the stack with no layer, for an unknown cause. So the zero of these shifts is unsure by about that much, and those from the blank were mostly more negative than the measured ones.", "threshold_shift_of_all_cells_V": {"mean": -0.986, "standard_error": 0.088, "cells": 128, "mean_from_the_stack_with_no_layer": -0.721}, "r2SCAN": {"vacuum_step_hafnia_less_silica_eV": -1.098, "slab_gap_eV": 3.921, "highest_filled_state_shares": {"O": 0.93, "Si": 0.05, "Hf": 0.0, "Ga": 0.0, "Ba": 0.02}, "lowest_empty_state_shares": {"O": 0.59, "Si": 0.03, "Hf": 0.14, "Ga": 0.07, "Ba": 0.16}, "threshold_shift_V": -0.363, "largest_force_left_eV_per_angstrom": 1.046, "dopants": {"Ba": {"effective_coordination_number": 5.51, "oxygen_bond_angstrom": 2.706, "share_of_its_oxygens_on_Si": 0.7, "share_of_its_oxygens_on_Hf": 0.44}, "Ga": {"effective_coordination_number": 3.46, "oxygen_bond_angstrom": 1.832, "share_of_its_oxygens_on_Si": 0.57, "share_of_its_oxygens_on_Hf": 0.57}}, "Si_O_Si_bridges": 39, "oxygens_on_one_Si": 18, "O_O_bonds": 0}, "structure_from_the_learned_potentials": {"cell_angstrom": [10.5, 10.5, 29.0], "elements": "O Si O O O O O O O O O O O Si Si Si O O Si Si O O O O Si Si O Si Si O Si O Si O O O O Si O Si Si O O O Si O O O O O Si O O O O O O O Si O Si O Si O O Si Si Si Si O O O Hf O O Hf Hf O O O O O O O O O O O O Hf O O O Hf O Hf O O O O O O Hf O Hf O O Hf Hf Hf O O Hf O O O Hf Hf O O O O Hf O Hf Hf O Hf O Hf O Hf O O Hf Hf O O O Hf O O O Hf O O O Ga Ba O O Ba Ba O Ba O O Ba Ga O Ba", "tags": "01100111000100001100110111110001100100111000001010010110000111100011001111121122222111212221111211212221112211212222112211212122112221122211121211111111111111111", "positions_angstrom": [[9.02, 7.674, 5.895], [0.612, 8.601, 13.585], [5.684, 6.133, 10.286], [6.569, 7.898, 8.505], [5.704, 0.952, 7.547], [4.399, 6.625, 12.728], [9.962, 8.434, 12.463], [2.627, 1.9, 9.28], [7.184, 9.766, 5.957], [5.627, 4.313, 5.329], [6.888, 3.154, 7.214], [0.697, 0.955, 12.012], [9.786, 10.264, 5.855], [10.114, 6.482, 6.233], [3.222, 9.884, 6.175], [6.782, 3.162, 5.585], [1.328, 7.198, 14.031], [2.046, 3.495, 18.135], [4.653, 4.762, 6.595], [9.652, 3.538, 5.87], [7.536, 7.571, 13.004], [0.876, 6.057, 10.268], [3.261, 10.345, 7.727], [5.187, 2.75, 9.57], [8.727, 7.488, 11.944], [2.322, 6.118, 9.551], [1.819, 10.051, 10.113], [2.524, 4.523, 16.88], [9.175, 4.836, 8.491], [6.327, 1.685, 5.095], [5.993, 0.391, 6.023], [7.513, 10.318, 9.977], [1.951, 0.028, 11.727], [0.166, 2.249, 5.728], [3.303, 5.57, 6.17], [0.587, 3.985, 12.018], [5.41, 5.811, 7.56], [2.508, 6.942, 6.587], [3.225, 7.015, 10.497], [3.937, 2.079, 12.568], [7.712, 8.894, 9.266], [2.224, 7.022, 8.18], [3.272, 8.268, 6.095], [9.987, 6.098, 7.825], [8.67, 9.215, 6.386], [1.891, 0.118, 5.554], [8.412, 7.927, 10.401], [4.352, 3.371, 7.431], [8.124, 1.79, 16.801], [10.084, 5.055, 5.423], [0.534, 0.724, 6.257], [9.659, 4.19, 9.883], [1.067, 7.062, 5.876], [1.926, 9.27, 12.805], [9.225, 5.919, 11.837], [8.748, 9.251, 8.007], [8.274, 3.358, 5.014], [9.363, 3.619, 7.453], [5.638, 2.512, 8.02], [3.517, 3.219, 11.472], [7.764, 2.203, 15.241], [5.188, 8.656, 11.157], [10.424, 5.05, 11.117], [4.597, 10.316, 5.455], [0.81, 0.624, 7.887], [6.348, 6.304, 8.76], [3.549, 3.145, 9.85], [4.682, 7.185, 11.164], [2.168, 0.381, 8.777], [7.698, 5.417, 8.755], [0.032, 9.36, 14.918], [2.944, 4.596, 9.353], [9.486, 0.127, 16.203], [6.947, 0.506, 19.47], [7.333, 8.662, 20.336], [2.09, 0.657, 23.554], [2.159, 9.761, 19.818], [0.524, 5.992, 19.49], [3.838, 7.055, 23.985], [3.838, 9.862, 23.926], [7.337, 9.864, 23.934], [7.34, 1.806, 23.984], [3.839, 4.613, 23.931], [5.057, 10.393, 15.255], [5.316, 8.952, 17.846], [4.122, 5.974, 20.056], [9.079, 4.66, 21.978], [2.244, 9.028, 17.933], [9.088, 7.381, 22.17], [9.088, 0.659, 23.556], [5.587, 9.908, 21.972], [9.128, 3.772, 18.367], [2.805, 5.803, 17.819], [5.546, 9.545, 19.783], [0.251, 9.046, 20.207], [2.089, 5.907, 23.558], [9.041, 9.359, 17.668], [5.399, 1.932, 17.788], [9.078, 9.908, 21.972], [4.034, 0.444, 19.736], [7.337, 4.615, 23.939], [5.588, 4.659, 21.977], [5.59, 0.658, 23.558], [7.639, 6.072, 19.874], [5.932, 5.134, 19.958], [3.783, 8.607, 20.391], [3.839, 1.803, 23.984], [0.34, 3.244, 22.458], [0.2, 2.394, 18.556], [2.415, 5.06, 19.8], [2.086, 4.655, 21.976], [7.215, 3.421, 20.354], [3.841, 8.493, 22.455], [2.09, 2.129, 22.166], [5.589, 7.38, 22.173], [2.086, 9.904, 21.971], [3.793, 9.454, 16.727], [9.343, 5.004, 19.917], [0.337, 9.863, 23.924], [0.34, 7.055, 23.984], [1.665, 1.128, 19.24], [9.259, 1.242, 19.257], [0.34, 8.492, 22.454], [1.389, 4.765, 15.825], [7.339, 3.249, 22.461], [8.876, 9.837, 19.721], [7.34, 7.057, 23.986], [3.84, 3.244, 22.458], [0.362, 3.49, 20.348], [7.282, 2.313, 18.633], [0.341, 1.804, 23.983], [9.088, 5.91, 23.561], [5.591, 2.131, 22.172], [3.913, 3.813, 16.338], [4.503, 1.739, 15.518], [5.59, 5.908, 23.562], [9.089, 2.132, 22.17], [0.338, 4.614, 23.929], [0.262, 1.479, 16.679], [3.595, 2.01, 18.688], [3.751, 3.393, 20.19], [2.089, 7.378, 22.168], [3.694, 7.974, 15.399], [7.338, 8.498, 22.458], [3.451, 0.653, 11.899], [6.161, 5.75, 15.346], [8.126, 0.667, 14.685], [5.692, 4.46, 16.436], [6.705, 8.068, 15.57], [6.231, 4.323, 18.138], [5.493, 2.102, 12.908], [6.728, 4.757, 13.054], [6.454, 10.255, 12.387], [8.532, 3.298, 14.399], [9.667, 1.376, 10.09], [3.195, 0.963, 16.822], [3.198, 2.203, 14.021], [0.61, 2.895, 14.177], [3.144, 7.338, 13.821], [6.239, 2.854, 15.412], [0.724, 7.179, 17.026]]}, "structure_after_r2SCAN": {"cell_angstrom": [10.5, 10.5, 29.0], "elements": "O Si O O O O O O O O O O O Si Si Si O O Si Si O O O O Si Si O Si Si O Si O Si O O O O Si O Si Si O O O Si O O O O O Si O O O O O O O Si O Si O Si O O Si Si Si Si O O O Hf O O Hf Hf O O O O O O O O O O O O Hf O O O Hf O Hf O O O O O O Hf O Hf O O Hf Hf Hf O O Hf O O O Hf Hf O O O O Hf O Hf Hf O Hf O Hf O Hf O O Hf Hf O O O Hf O O O Hf O O O Ga Ba O O Ba Ba O Ba O O Ba Ga O Ba", "tags": "01100111000100001100110111110001100100111000001010010110000111100011001111121122222111212221111211212221112211212222112211212122112221122211121211111111111111111", "positions_angstrom": [[9.02, 7.674, 5.895], [1.057, 8.371, 13.311], [5.711, 5.978, 10.25], [6.569, 7.898, 8.505], [5.704, 0.952, 7.547], [4.517, 5.922, 12.641], [10.371, 8.343, 12.205], [2.633, 1.902, 9.268], [7.184, 9.766, 5.957], [5.627, 4.313, 5.329], [6.888, 3.154, 7.214], [1.294, 0.926, 12.336], [9.786, 10.264, 5.855], [10.114, 6.482, 6.233], [3.222, 9.884, 6.175], [6.782, 3.162, 5.585], [1.56, 6.876, 13.72], [2.801, 3.346, 17.666], [4.653, 4.762, 6.595], [9.652, 3.538, 5.87], [7.917, 7.658, 12.946], [0.917, 5.961, 10.224], [3.261, 10.345, 7.727], [5.196, 2.752, 9.558], [9.034, 7.461, 11.833], [2.359, 6.081, 9.521], [1.923, 10.074, 10.147], [3.474, 4.465, 16.565], [9.175, 4.836, 8.491], [6.327, 1.685, 5.095], [5.993, 0.391, 6.023], [7.607, 10.169, 10.094], [2.385, -0.078, 11.733], [0.166, 2.249, 5.728], [3.303, 5.57, 6.17], [0.616, 3.676, 11.744], [5.41, 5.811, 7.56], [2.508, 6.942, 6.587], [3.255, 6.903, 10.538], [4.412, 2.006, 12.325], [7.805, 8.824, 9.272], [2.224, 7.022, 8.18], [3.272, 8.268, 6.095], [9.987, 6.098, 7.825], [8.67, 9.215, 6.386], [1.891, 0.118, 5.554], [8.569, 7.761, 10.296], [4.352, 3.371, 7.431], [8.919, 1.723, 16.319], [10.084, 5.055, 5.423], [0.534, 0.724, 6.257], [9.579, 4.17, 9.893], [1.067, 7.062, 5.876], [2.356, 9.07, 12.636], [9.444, 5.848, 11.898], [8.748, 9.251, 8.007], [8.274, 3.358, 5.014], [9.363, 3.619, 7.453], [5.638, 2.512, 8.02], [3.56, 3.128, 11.464], [8.422, 1.814, 14.731], [5.21, 8.303, 11.512], [10.5, 4.932, 11.046], [4.597, 10.316, 5.455], [0.81, 0.624, 7.887], [6.348, 6.304, 8.76], [3.565, 3.123, 9.83], [4.705, 6.859, 11.25], [2.168, 0.381, 8.777], [7.698, 5.417, 8.755], [0.549, 9.071, 14.708], [2.974, 4.566, 9.326], [10.181, -0.069, 15.929], [7.729, 0.236, 19.062], [8.116, 8.396, 19.956], [2.894, 0.335, 23.195], [2.942, 9.545, 19.508], [1.318, 5.75, 19.239], [4.643, 6.734, 23.626], [4.642, 9.54, 23.567], [8.141, 9.542, 23.575], [8.144, 1.484, 23.625], [4.643, 4.291, 23.572], [5.674, 10.121, 14.981], [5.979, 8.67, 17.494], [4.961, 5.703, 19.768], [9.883, 4.338, 21.619], [2.936, 8.832, 17.644], [9.892, 7.059, 21.811], [9.892, 0.337, 23.197], [6.392, 9.586, 21.614], [9.991, 3.565, 17.971], [3.612, 5.678, 17.605], [6.318, 9.279, 19.415], [1.033, 8.8, 19.842], [2.893, 5.585, 23.199], [9.758, 9.075, 17.337], [6.16, 1.643, 17.39], [9.882, 9.586, 21.613], [4.836, 0.219, 19.447], [8.141, 4.293, 23.58], [6.392, 4.337, 21.618], [6.394, 0.336, 23.199], [8.415, 5.765, 19.531], [6.728, 4.801, 19.61], [4.561, 8.35, 20.026], [4.643, 1.482, 23.625], [1.144, 2.922, 22.099], [1.021, 2.166, 18.163], [3.224, 4.839, 19.495], [2.891, 4.333, 21.617], [8.04, 3.09, 19.983], [4.645, 8.171, 22.096], [2.894, 1.807, 21.808], [6.393, 7.058, 21.814], [2.89, 9.582, 21.612], [4.441, 9.139, 16.359], [10.154, 4.723, 19.584], [1.141, 9.541, 23.565], [1.144, 6.734, 23.625], [2.457, 0.931, 18.932], [10.029, 0.969, 18.715], [1.144, 8.17, 22.095], [2.614, 4.954, 15.282], [8.143, 2.927, 22.102], [9.645, 9.582, 19.371], [8.145, 6.735, 23.628], [4.644, 2.922, 22.099], [1.144, 3.196, 19.987], [8.105, 2.049, 18.231], [1.145, 1.482, 23.624], [9.892, 5.588, 23.202], [6.395, 1.809, 21.813], [4.818, 3.653, 16.108], [5.214, 1.485, 15.362], [6.394, 5.586, 23.203], [9.893, 1.81, 21.811], [1.142, 4.292, 23.57], [1.035, 1.277, 16.281], [4.357, 1.745, 18.382], [4.543, 3.154, 19.824], [2.893, 7.056, 21.81], [3.977, 7.622, 15.208], [8.143, 8.176, 22.099], [3.91, 0.534, 11.75], [7.113, 5.512, 15.035], [8.62, 0.172, 14.49], [6.617, 4.191, 16.06], [7.67, 7.88, 15.504], [7.11, 3.982, 17.775], [5.988, 2.158, 12.273], [7.097, 4.551, 12.647], [6.55, 10.016, 12.371], [9.172, 2.636, 13.583], [9.856, 1.51, 10.918], [3.887, 0.689, 16.592], [3.944, 2.06, 13.897], [1.378, 2.979, 14.028], [3.364, 6.513, 13.901], [6.954, 2.569, 14.938], [1.405, 7.043, 16.834]]}, "run_times": ["melt and quench of 2 cells with the learned potential PET-MAD, 64 runs (161 atoms): 2,061 to 5,702 s each on 4 vCPUs (AMD EPYC, Intel Xeon).", "r²SCAN relaxation, 128 runs (161 atoms): 118 to 1,322 s each on 16 vCPUs (AMD EPYC, Intel Xeon).", "HSE06 single point, 4 runs (161 atoms): 533 to 965 s each on 16 vCPUs (AMD EPYC, Intel Xeon)."]}